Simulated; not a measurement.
{"series": "Loss of OH2 from MCp(CO)(OH2) as a neutral molecule, in the gas", "what_changes": "the central atom, M", "about": "These values are gathered from the members' own records, and the series may have further members that aren't given here. A pair of members is compared in the methods that have both. The methods disagree on it if two put it in opposite orders, each by more than any stated margin, and it's otherwise too close to tell if one is within that margin. Signs are counted likewise. A percentage is null where the mean size is within the margin. Agreement between methods doesn't show that they're right.", "quantities": [{"quantity": "the reaction's enthalpy at 298 K, in kJ/mol", "methods_and_checks": ["Single points, in Gaussian bases, on PBE0-D3(BJ) structures, with shared vibrational and spin–orbit terms. CCSD(T) is in a triple-zeta basis, with MP2's correction to quadruple zeta. A member may never have been made. The check that follows covers only the members that are marked as within it. On 25 measured binding enthalpies of neutral ligands (mostly CO on transition metals, and amines and ethers on group 13), ωB97M-V is off by a mean of 13 kJ/mol (12%), and misses the marks that were set beforehand."], "members": [{"member": "CoCp(CO)(OH2)", "note": "It's within the check. The methods disagree on the spin of CoCp(CO)(OH2): the broken-symmetry singlet (a mixture of spins, with ⟨S²⟩ = 0.60 in ωB97M-V) is lower in ωB97M(2). Every value is for the triplet. CCSD(T) is unsure for CoCp(CO), whose T1 diagnostic is 0.040.", "ωB97M-V": 29.3, "PBE0-D3(BJ)": 25.5, "r²SCAN-D4": 28.4, "ωB97M(2)": 23.5, "CCSD(T)": 26.4}, {"member": "RhCp(CO)(OH2)", "note": "The DFT code warned of RhCp(CO) in r²SCAN-D4 (changed spin), so that method's value is less sure. In ωB97M-V the triplet of RhCp(CO) is only 9 kJ/mol higher, which is too little to be sure of its spin.", "ωB97M-V": 73.7, "PBE0-D3(BJ)": 72.0, "r²SCAN-D4": 78.5, "ωB97M(2)": 83.1, "CCSD(T)": 78.2}, {"member": "IrCp(CO)(OH2)", "note": "In ωB97M-V the broken-symmetry singlet (a mixture of spins, with ⟨S²⟩ = 0.63 in ωB97M-V) of IrCp(CO) is only 8 kJ/mol higher, which is too little to be sure of its spin.", "ωB97M-V": 79.9, "PBE0-D3(BJ)": 75.4, "r²SCAN-D4": 71.6, "ωB97M(2)": 94.8, "CCSD(T)": 85.8}], "agreement": {"margin": 4.0, "all methods": {"on_each_member's_sign": {"agree": 3, "disagree": 0}, "on_each_pair's_order": {"agree": 2, "disagree": 1}}, "PBE0-D3(BJ) against ωB97M-V": {"on_each_member's_sign": {"agree": 3, "disagree": 0}, "on_each_pair's_order": {"agree": 2, "disagree": 0, "too_close_to_tell": 1}, "mean_difference": -3.33, "mean_absolute_difference_as_percent_of_the_mean_size": 5.5, "mean_absolute_difference_in_changes_between_members_as_percent_of_their_mean_size": 5.5}, "r²SCAN-D4 against ωB97M-V": {"on_each_member's_sign": {"agree": 3, "disagree": 0}, "on_each_pair's_order": {"agree": 2, "disagree": 1}, "mean_difference": -1.47, "mean_absolute_difference_as_percent_of_the_mean_size": 7.7, "mean_absolute_difference_in_changes_between_members_as_percent_of_their_mean_size": 25.9}, "ωB97M(2) against ωB97M-V": {"on_each_member's_sign": {"agree": 3, "disagree": 0}, "on_each_pair's_order": {"agree": 3, "disagree": 0}, "mean_difference": 6.17, "mean_absolute_difference_as_percent_of_the_mean_size": 16.5, "mean_absolute_difference_in_changes_between_members_as_percent_of_their_mean_size": 40.9}, "CCSD(T) against ωB97M-V": {"on_each_member's_sign": {"agree": 3, "disagree": 0}, "on_each_pair's_order": {"agree": 3, "disagree": 0}, "mean_difference": 2.5, "mean_absolute_difference_as_percent_of_the_mean_size": 7.3, "mean_absolute_difference_in_changes_between_members_as_percent_of_their_mean_size": 17.4}}}, {"quantity": "the length of the bond that breaks, in Å", "methods_and_checks": ["Relaxed in PBE0-D3(BJ), in the DFT code. On 33 measured gas-phase bond lengths, PBE0-D3(BJ) is off by a mean of 0.009 Å (0.5%), and passes the marks that were set beforehand."], "members": [{"member": "CoCp(CO)(OH2)", "PBE0-D3(BJ)": 2.246}, {"member": "RhCp(CO)(OH2)", "PBE0-D3(BJ)": 2.207}, {"member": "IrCp(CO)(OH2)", "PBE0-D3(BJ)": 2.183}]}]}